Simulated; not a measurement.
{"formula": "(NH4)3Al2(PO4)3", "space_group": "C2/c", "property": "band gap", "method": {"name": "HSE06, without phonons or spin–orbit coupling, but for the values that name the coupling", "program": "dft"}, "structure": {"cell": {"a": 13.254, "b": 10.135, "c": 8.917, "beta": 110.62}, "sites": [["N", "4e", 0, 0.1087, 0.25], ["N", "8f", 0.1112, 0.2023, 0.9584], ["H", "8f", 0.0321, 0.1704, 0.9328], ["H", "8f", 0.0414, 0.0453, 0.1985], ["H", "8f", 0.0533, 0.1666, 0.3343], ["H", "8f", 0.1116, 0.2566, 0.8609], ["H", "8f", 0.1372, 0.2626, 0.0571], ["H", "8f", 0.1606, 0.1206, 0.9746], ["Al", "8f", 0.1668, 0.4234, 0.5799], ["P", "4e", 0, 0.5069, 0.25], ["P", "8f", 0.2079, 0.1214, 0.658], ["O", "8f", 0.0562, 0.4156, 0.3934], ["O", "8f", 0.0784, 0.402, 0.7069], ["O", "8f", 0.0921, 0.0921, 0.6417], ["O", "8f", 0.2122, 0.4208, 0.1758], ["O", "8f", 0.2298, 0.2701, 0.6531], ["O", "8f", 0.2326, 0.0478, 0.5243]], "relaxed_in": "r²SCAN", "starting_structure": "a measured one from the Crystallography Open Database"}, "values": {"band_gap_eV": 6.84, "gap_type": "direct", "valence_top_at": "Γ", "conduction_bottom_at": "Γ", "least_direct_gap_eV": 6.84, "band_gap_with_spin_orbit_eV": 6.84}, "ground_state": {"method": "r²SCAN", "program": "dft", "energy_above_hull_meV_per_atom": 0, "band_gap_eV": 5.65, "magnetic_order": "none"}, "notes_on_the_results": {"notes": ["Spin–orbit coupling doesn't change the gap in r²SCAN on this structure, and so is taken not to change HSE06's."], "on_the_method": {"known_error": "In our tests on 19 crystals other than halides to which it gave over 6 eV, HSE06 missed the measured gap, mostly an edge of absorption, by 0.65 eV on average, and was usually too narrow."}}, "run_times": {"this_property": ["HSE06 single point with band energies (64 atoms, 12 k-points, bands at 3 k-points): 45 s on 16 vCPUs (AMD EPYC).", "r²SCAN+SOC single point with band energies (64 atoms, 18 k-points, with a search for the band edges over many further k-points): 36 s on 16 vCPUs (AMD EPYC).", "Together these used 22 vCPU-minutes.", "Of these, the runs added for a study of the band edges with spin–orbit coupling (methods run: r²SCAN+SOC) used 9.6 vCPU-minutes.", "A calculation may also rest on runs that weren't added for it."]}}